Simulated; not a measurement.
{"formula": "C8H8BrN3O2S", "space_group": "P-1", "property": "effective masses", "method": {"name": "r²SCAN+rVV10 without spin–orbit coupling or phonons, as the bare bands' conductivity masses, averaged over each edge's carriers at 300 K", "program": "The DFT code and BoltzTraP2 26.3.1"}, "notes": ["A carrier's mass is the harmonic mean over directions.", "The distance to the next band is the least at one k-point, among the states within 0.1 eV of the edge.", "A density-of-states mass gives the effective density of states at 300 K, and can lie under the conductivity mass where a band isn't parabolic.", "Values are capped at 50 mₑ. A heavier mass is only rough, and the interpolation's noise can make it far too light.", "Coordinates of k are in the reciprocal axes of the conventional cell.", "The remaining notes are on the crystal's structure and ground state.", "In a crystal of molecules, the gap in r²SCAN+rVV10 was typically 35 to 45% narrower than by G₀W₀ in our tests."], "values": {"electron_mass_mₑ": 8.4, "electron_masses_by_direction_mₑ": {"at 26° from a": 5.2, "at 20° from [111]": 9.4, "at 21° from [11−1]": 17}, "electron_density_of_states_mass_mₑ": 5.6, "effective_density_of_conduction_states_at_300_K_per_cm3": 3.3e+20, "conduction_bottom_at": "zone-boundary point k = (0.5, 0, 0)", "distance_to_the_next_conduction_band_eV": 0.06, "hole_mass_mₑ": 5.5, "hole_masses_by_direction_mₑ": {"along a": 1.9, "at 16° from b": "over 50", "at 7° from the normal to the ab plane": "over 50"}, "hole_density_of_states_mass_mₑ": 7.3, "effective_density_of_valence_states_at_300_K_per_cm3": 4.9e+20, "valence_top_at": "zone-boundary point k = (0.5, −0.5, 0.5)", "distance_to_the_next_valence_band_eV": 0.01}, "structure": {"cell": {"a": 4.331, "b": 8.576, "c": 14.301, "alpha": 100.82, "beta": 91.37, "gamma": 103.8}, "sites": [["C", "2i", 0.0112, 0.0121, 0.2118], ["C", "2i", 0.0079, 0.8214, 0.7406], ["C", "2i", 0.011, 0.3061, 0.8867], ["C", "2i", 0.1629, 0.755, 0.2005], ["C", "2i", 0.1795, 0.9139, 0.2499], ["C", "2i", 0.1606, 0.0505, 0.8768], ["C", "2i", 0.1682, 0.2067, 0.9253], ["C", "2i", 0.3825, 0.5369, 0.3854], ["H", "2i", 0.0087, 0.3944, 0.4423], ["H", "2i", 0.0189, 0.4291, 0.9242], ["H", "2i", 0.2975, 0.6807, 0.2291], ["H", "2i", 0.2876, 0.9733, 0.9054], ["H", "2i", 0.3162, 0.184, 0.3707], ["H", "2i", 0.2189, 0.3663, 0.6721], ["H", "2i", 0.3924, 0.8855, 0.3645], ["H", "2i", 0.353, 0.5771, 0.7112], ["O", "2i", 0.1898, 0.7497, 0.7717], ["O", "2i", 0.3602, 0.9749, 0.3333], ["N", "2i", 0.1686, 0.3978, 0.3906], ["N", "2i", 0.1913, 0.2494, 0.3394], ["N", "2i", 0.3961, 0.4687, 0.6769], ["S", "2i", 0.3506, 0.7154, 0.4564], ["Br", "2i", 0.3986, 0.2845, 0.0463]], "relaxed_in": "r²SCAN+rVV10", "starting_structure": "a measured one from the Crystallography Open Database"}, "ground_state": {"method": "r²SCAN+rVV10", "program": "dft", "energy_above_hull_meV_per_atom": 258, "magnetic_order": "none"}, "notes_on_the_results": {"notes": ["Holes, whose edge lies at the zone-boundary point k = (0.5, −0.5, 0.5): 1.88 mₑ along a, 74 at 16° from b and 290 at 7° from the normal to the ab plane, with a harmonic mean of 5.46. Their density-of-states mass, with all bands and valleys, is 7.26 mₑ. At the edge's own wavevector, the next band lies 0.08 eV lower. Among the states within 0.1 eV of the edge, that vertical distance falls to about 0.01 eV.", "The remaining notes are on the crystal's structure and ground state.", "Its volume ends 5% smaller than in the measured structure from which it began. The calculation leaves out thermal and zero-point expansion."], "on_the_method": {"known_error": "We have no test on crystals of molecules or on bands as narrow as its electrons' and holes', whose masses depend strongly on the functional, and whose real carriers often hop as small polarons."}}, "run_times": {"this_property": ["r²SCAN+rVV10 single point with band energies, 4 runs (46 atoms, 24 k-points): from 16 s (bands at 68 k-points) to 34 s (bands at 320 k-points) on 16 vCPUs (AMD EPYC), summing to 98 s.", "BoltzTraP2, band interpolation and Boltzmann transport (46 atoms, 5 bands, 253 irreducible k-points): 4 s on 4 vCPUs (AMD EPYC).", "Together these used 26 vCPU-minutes."]}}